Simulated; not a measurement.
{"material": "amorphous Zr₆₉Mg₃₁ oxide", "nominal_atomic_percent": {"Mg": 11.52, "O": 62.83, "Zr": 25.65}, "how_its_cells_were_made": "The learned potential PET-MAD-S 1.6 cooled 6 melts of about 101 atoms (starting temperature 3500 to 3900 K) at 76 to 250 K/ps, with its pressure corrected to DFT's, to 45% of their starting temperature, and then to 300 K in a few ps. VASP, in r²SCAN+rVV10 without spin, then relaxed each glass's atoms and volume at 0 K. Springs kept the hot anions from pairing. So fast a quench leaves more disorder than a real glass has, and the composition may really crystallise or unmix.", "cell": "Number 3 of 6. One cell's values scatter about the glass's.", "atoms_in_the_cell": {"Mg": 12, "O": 64, "Zr": 26}, "structure": {"method": "A learned potential's quench, last relaxed in r²SCAN+rVV10 by our DFT code.", "cubic_cell_side_angstrom": 10.676, "positions_angstrom": {"Mg": [[2.46, 5.56, 6.58], [9.52, 0.35, 8.32], [9.78, 9.7, 0.14], [5.28, 5.79, 7.59], [0.98, 0.42, 3.02], [6.18, 0.36, 6.68], [1.5, 0.44, 6.68], [6.9, 10.17, 1.96], [4.56, 1.23, 1.08], [1.82, 0.72, 9.96], [1.53, 5.81, 2.97], [4.65, 7.18, 2.59]], "O": [[1.26, 7.3, 6.32], [7.24, 1.48, 5.25], [1.2, 10.1, 8.61], [0.81, 10.51, 0.97], [5.87, 2.69, 1.42], [2.29, 4.56, 8.34], [8.61, 4.6, 5.62], [10.31, 9.92, 3.73], [3.37, 7.97, 10.48], [0.76, 2.4, 10.25], [7.76, 9.28, 6.3], [2.16, 1.89, 7.98], [1.88, 1.41, 4.8], [8.05, 1.07, 2.36], [6.55, 8.11, 9.66], [6.0, 7.52, 6.64], [6.12, 0.21, 0.13], [0.92, 7.08, 9.3], [0.32, 2.18, 2.47], [0.76, 4.33, 6.22], [10.4, 4.88, 3.81], [2.17, 3.88, 3.19], [9.5, 7.11, 7.17], [6.62, 6.84, 3.07], [4.44, 7.79, 4.54], [6.26, 4.26, 4.14], [7.26, 3.38, 8.08], [8.99, 0.81, 10.33], [8.22, 3.49, 2.65], [6.67, 5.36, 0.36], [3.33, 2.8, 0.7], [8.39, 8.94, 1.28], [10.34, 10.19, 6.52], [8.7, 6.75, 10.04], [9.75, 1.9, 5.01], [8.93, 6.39, 1.93], [9.32, 9.1, 8.9], [9.9, 2.22, 7.61], [10.03, 4.75, 9.15], [5.09, 2.34, 9.31], [4.25, 4.44, 6.39], [7.98, 3.12, 10.55], [4.4, 2.47, 3.97], [8.66, 7.08, 4.57], [2.71, 9.64, 5.87], [5.0, 9.87, 8.18], [2.7, 5.91, 4.65], [2.68, 7.46, 2.48], [5.31, 0.47, 2.89], [7.14, 5.95, 8.05], [7.64, 0.82, 7.86], [4.42, 5.23, 2.25], [0.47, 7.31, 3.9], [5.58, 8.5, 1.38], [1.88, 5.42, 0.61], [2.6, 9.93, 3.16], [3.38, 10.52, 0.27], [0.27, 7.96, 1.2], [3.57, 6.99, 7.7], [4.46, 1.46, 6.44], [7.78, 9.43, 3.71], [5.35, 9.91, 5.35], [10.29, 4.28, 1.05], [4.53, 5.13, 9.46]], "Zr": [[9.25, 2.26, 1.23], [9.48, 8.2, 2.94], [7.8, 7.9, 7.98], [7.05, 1.63, 9.57], [0.63, 3.38, 8.42], [6.59, 8.2, 4.77], [10.42, 6.14, 0.24], [6.58, 2.28, 3.29], [8.96, 10.61, 5.07], [1.52, 3.43, 1.23], [0.34, 8.44, 7.87], [3.91, 0.55, 4.49], [3.93, 2.83, 7.76], [8.04, 5.22, 3.58], [2.8, 6.24, 9.55], [4.3, 8.68, 6.79], [2.17, 9.02, 1.23], [10.31, 6.12, 5.55], [2.34, 8.06, 4.46], [7.98, 4.83, 9.42], [4.99, 9.31, 10.18], [7.23, 7.26, 0.85], [4.16, 4.42, 4.18], [0.6, 3.11, 4.48], [4.93, 4.21, 0.6], [8.31, 2.82, 6.46]]}}, "density": {"method": "The volume that VASP's r²SCAN+rVV10 gave after the learned potential's quench.", "known_error": "It was 4% from the measured density (root mean square) in 45 oxide glasses and dense films.", "g_per_cm3": 5.03}, "thermal_conductivity": {"method": "Calculated by the harmonic theory of Allen and Feldman, in r²SCAN+rVV10 without spin, by our plane-wave PAW DFT code. That relaxed the cell's atoms again at its volume, to 0.003 eV/Å, and found its force constants by perturbation theory, at 500 eV and Γ. They were interpolated to 4×4×4 wavevectors, with the long-ranged forces of the Born charges. A mode's diffusivity sums its couplings to the others by the heat flux, and we gave that sum's delta function a Gaussian's standard deviation of 1.2 meV, which is four spacings of the lower half of the modes. The modes have Bose–Einstein statistics, and the structure is frozen at every temperature. Anharmonicity, the long free paths of sound waves, any electrons' heat and a film's interfaces are left out.", "known_error": "It usually reads low, and it failed its check on films. For about 55 bulk oxide glasses at room temperature, it gave a median 0.8 of the measured value, and 0.65 to 1.1 for eight in ten. About a quarter of those were measured as diffusivities, which we multiplied by our own heat capacities. For 19 oxide and nitride films the median was 0.8 too, but that range was 0.5 to 1.6, and it predicted the changes between one laboratory's films no better than assuming none. In–Zn and In–Ga–Zn oxides read 0.45 to 0.75, and no oxide of Hf or Zr could be checked. Other temperatures are nearly unchecked, and the cold values can be much lower still, as Si₃N₄'s was at 100 K.", "at_300_k_w_per_m_k": 1.09, "along_x_y_and_z_at_300_k_w_per_m_k": [1.11, 1.14, 1.01], "by_temperature_w_per_m_k": {"100 K": 0.496, "150 K": 0.729, "200 K": 0.894, "250 K": 1.01, "300 K": 1.09, "400 K": 1.18, "500 K": 1.23, "600 K": 1.26}}, "dielectric_response": {"method": "Perturbation theory in r²SCAN+rVV10 by our DFT code, on a shifted 2×2×2 mesh, with the ions' part from the harmonic modes at Γ. One soft mode can dominate that part in a cell.", "known_error": "These weren't themselves checked against measurements. In 356 oxide cells both constants were a median 2% above those of a method in VASP, whose static constant erred by about 25% against measured oxides. That one was 1.6 to 1.8 times too high for five of nine films with much La or Zr, and only 0.4 to 0.6 of the four highest measured constants, those of Nb₂O₅, SrTa₂O₆, LaLuO₃ and a bismuth borate.", "electronic_dielectric_constant": 4.34, "static_dielectric_constant": 20.1, "mean_born_charges_e": {"Mg": 2.17, "O": -2.46, "Zr": 5.05}}, "notes_on_the_results": {"remarks": ["1 of the 6 melts showed Bragg peaks at first, and ended amorphous only when cooled again, faster."]}, "run_times": ["r²SCAN+rVV10 relaxation, perturbation theory with a field and Allen–Feldman sums in our DFT code (102 atoms): 559 s on 16 vCPUs (AMD EPYC)."]}